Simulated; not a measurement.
{"material": "rutile TiO₂ with 1 Pb for Ti and 2 interstitial H in 8 formula units, in the lowest arrangement found, stress-free", "wanted": "its energy against competing phases", "series": ["rutile TiO₂ with 1 M for Ti and 2 interstitial H in 8 formula units, in the lowest arrangement found, stress-free: M changes", "rutile TiO₂ with 1 Pb for Ti in 8 formula units, made neutral, in the lowest arrangement found, stress-free: what makes it neutral changes", "rutile TiO₂ with n times 1 Pb for Ti and 2 interstitial H, in the lowest arrangement found, stress-free: the share changes"], "method": "Plane-wave PAW DFT in VASP 6.6.1 (a patched build, r10 and r13), at 0 K and without spin, in a neutral periodic cell, Ti₇PbH₂O₁₆. It has a cutoff of 600 eV, mostly the GW potentials, a correction for Pulay stress, and 16 k-points, moved a quarter of a step off Γ. The learned potential PET-MAD relaxed all 79 distinct arrangements of the added and missing atoms. It then searched for distortions from 222 shaken starts, and PBEsol relaxed its lowest 5 minima and went on from the lowest. The arrangements had two searches, of which the second and longer favoured symmetric ones, and replaced the first only if PBEsol put it 3 meV per formula unit lower. Each functional relaxed the atoms and the lattice itself, and went on downhill wherever a vibration at Γ was unstable, alone or with a strain, whose stiffness was taken from the learned potential. So only distortions with this cell's period were tried. Since the functionals then had different forms of the rutile cell, PBEsol relaxed another functional's form too. That gave no minimum of this phase over 0.5 meV per formula unit below the one that each functional already had, which may be such a form itself. Each other phase has its own search and relaxations, in a cell and on a k-mesh of its own. HSE06's energies are for the r²SCAN+rVV10 structures, as PBEsol's on a fine k-mesh plus the hybrid's change from it on a coarse one.", "definitions": "A formula unit is that of the undoped host, TiO₂, with its share of any added or missing atoms. Energies have no zero-point or thermal part, and no surfaces. A cell's framework is the bonds of the cations on Ti's sites, up to 1.3 times each one's mean length. The cell counts as its phase while it keeps most of the ideal framework's bonds, gains few others, and keeps roughly its shape, so it may be tilted, distorted, or rebuilt around a dopant. Coordinations are Hoppe's effective ones.", "known_errors": ["Against measurements, where the first method is judged by marks that were set beforehand.", "The enthalpy from undoped rutile to anatase, brookite and α-PbO₂-type TiO₂, in r²SCAN+rVV10, PBEsol, the LDA and HSE06: 3 changes are off by 169%, 287%, 240% and 305% of their mean size (mark 50%); the sign is right in 0, 0, 0 and 0 of 3 (mark 100%). That misses.", "Every method here puts undoped anatase, brookite and α-PbO₂-type TiO₂ below rutile, though all three are measured to lie above it.", "In four cases, finer k-meshes moved these energies by up to 1.5 meV per formula unit (6% of that difference), and HSE06's by up to 4 meV (1% of that one).", "A doped cell is one arrangement, and not an average over them. So the arrangement, and the cell's shape, can decide the sign of a change, and of a trend with the share.", "The learned potential slightly favours polar forms. Of the first 135 cells that were searched again from another seed, two ended lower, by 1 and 4 meV per formula unit. "], "doubts": ["Some of these results are doubtful; see the notes after them."], "the anatase phase's energy over the rutile one's, in meV per formula unit": {"r²SCAN+rVV10": -75.8, "PBEsol": -97.3, "LDA": -97.4, "HSE06": -117.5, "methods_agree_on_the_sign": "yes"}, "changes": {"from": "rutile TiO₂, stress-free", "the anatase phase's energy over the rutile one's, in meV per formula unit": {"r²SCAN+rVV10": -71.5, "PBEsol": -34.5, "LDA": -62.8, "HSE06": -26.2, "methods_agree_on_the_sign": "yes"}}, "each_phase_in_r²SCAN+rVV10": {"rutile": {"space_group": "Cm", "a_b_c_A": [4.818, 5.053, 3.004], "volume_per_formula_unit_A3": 36.13, "mean_bond_A_and_coordination": {"Ti": [1.926, 5.2], "Pb": [2.41, 5.6], "H": [0.97, 1.0]}, "framework's_bonds": {"ideal": 48, "lost": 3, "new": 0}, "largest_shift_from_an_ideal_site_A": 0.54, "HSE06_gap_eV": 2.91}, "anatase": {"space_group": "P2", "a_b_c_A": [3.753, 3.753, 10.703], "volume_per_formula_unit_A3": 37.67, "mean_bond_A_and_coordination": {"Ti": [1.931, 5.6], "Pb": [2.491, 5.9], "H": [0.975, 1.0]}, "framework's_bonds": {"ideal": 48, "lost": 2, "new": 0}, "largest_shift_from_an_ideal_site_A": 1.01, "HSE06_gap_eV": 3.07}}, "notes_on_the_results": {"doubts": ["The rutile cell ends in another form in PBEsol than in the LDA, so their values are for different structures, in which some distances differ by about 0.5 Å or more, even at one volume."]}, "run_times": ["a search with the learned potential PET-MAD, 2 runs (26 atoms): 171 to 194 s each on 16 vCPUs (AMD EPYC, Intel Xeon).", "a search with the learned potential PET-MAD, 2 runs (26 atoms): 189 to 227 s each on 32 vCPUs (Intel Xeon).", "PBEsol relaxation in VASP, 14 runs (26 atoms): 219 to 1,221 s each on 16 vCPUs (AMD EPYC, Intel Xeon).", "PBEsol forces on displaced atoms in VASP, 13 runs (26 atoms): 620 to 1,309 s each on 16 vCPUs (AMD EPYC, Intel Xeon).", "r²SCAN+rVV10 relaxation in VASP, 4 runs (26 atoms): 935 to 1,902 s each on 16 vCPUs (AMD EPYC, Intel Xeon).", "PBEsol permittivity and Born charges by perturbation theory in VASP, 3 runs (26 atoms): 1,461 to 1,475 s each on 16 vCPUs (AMD EPYC, Intel Xeon).", "r²SCAN+rVV10 forces on displaced atoms in VASP, 10 runs (26 atoms): 831 to 2,123 s each on 16 vCPUs (AMD EPYC, Intel Xeon).", "LDA relaxation in VASP, 4 runs (26 atoms): 181 to 1,205 s each on 16 vCPUs (AMD EPYC, Intel Xeon).", "LDA forces on displaced atoms in VASP, 10 runs (26 atoms): 108 to 1,401 s each on 16 vCPUs (AMD EPYC, Intel Xeon).", "r²SCAN+rVV10 relaxation under constant forces in VASP, 2 runs (26 atoms): 1,633 to 2,013 s each on 16 vCPUs (AMD EPYC).", "r²SCAN+rVV10 levels on a fine mesh in VASP (26 atoms): 638 s on 16 vCPUs (AMD EPYC).", "PBEsol relaxation under constant forces in VASP, 2 runs (26 atoms): 385 to 386 s each on 16 vCPUs (AMD EPYC).", "PBEsol levels on a fine mesh in VASP, 3 runs (26 atoms): 293 to 433 s each on 16 vCPUs (AMD EPYC).", "LDA permittivity and Born charges by perturbation theory in VASP (26 atoms): 1,368 s on 16 vCPUs (AMD EPYC).", "LDA relaxation under constant forces in VASP, 2 runs (26 atoms): 281 to 320 s each on 16 vCPUs (AMD EPYC).", "LDA levels on a fine mesh in VASP (26 atoms): 332 s on 16 vCPUs (AMD EPYC).", "HSE06 single point in VASP, 2 runs (26 atoms): 1,146 to 1,393 s each on 32 vCPUs (AMD EPYC).", "dielectric-dependent hybrid single point in VASP (26 atoms): 961 s on 32 vCPUs (AMD EPYC)."]}